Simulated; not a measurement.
{"material": "amorphous SiO₂/largely crystalline HfO₂ with an oxide layer of 75% Nb and 25% Mg", "family": "dipole layers between amorphous silica and largely crystalline hafnia", "design": {"dopant": "Mg", "codopant": "Nb", "share": 75}, "added_cations_1e14_per_cm2": {"Mg": 1.81, "Nb": 5.44}, "method": "Learned potentials made this structure. NEP89 quenched the two films, and PET-MAD relaxed them, and then, with every mass set to 25 u, melted the middle of the stack at 5000 K, held it at 3200 K for 4.5 ps, cooled it to 1400 K in 9 ps and then to 100 K, and relaxed it. r²SCAN at 500 eV (PAW, Γ point, dipole correction) then relaxed it for up to 12 steps, towards 0.12 eV/Å. Atoms tagged 0 stayed where the potentials put them, and those tagged 2 moved as one body. The undoped stacks' and crystalline oxides' values were calculated beforehand in the DFT code, with the same PAW files. A threshold shift is the vacuum step of a blank, which is the same stack with a layer of HfO₂, less this stack's.", "check_against_measurements": "This method missed its check: for six elements, differences between mean shifts were 0.32 V off, where 0.25 was allowed and predicting no change gives 0.44. That supports a large change's direction, and not its size. The other quantities are unchecked. No measured shift was compared for Nb.", "limits": "There is no silicon channel, gate metal or fixed charge, and the layer was put at the interface by hand. The potentials have no explicit long-range electrostatics. PET-MAD's energies favour large dipoles more than r²SCAN's do, so it probably exaggerates differences between layers. The slab's free faces can set its gap. The melt's height is fixed by an assumed volume for each oxide, which the added thickness mostly repeats.", "note": "This is one small glass. Its step scatters from glass to glass by 0.6 to 1.2 V, depending on the layer, so only the mean of many is a prediction. A state's shares are as the DFT code divides it among the atoms, and another division would give other shares.", "zero_of_the_shifts": "The blank only adds HfO₂ to HfO₂, which should shift nothing, yet its vacuum step lies 0.26 ± 0.05 V from that of the stack with no layer, for an unknown cause. So the zero of these shifts is unsure by about that much, and those from the blank were mostly more negative than the measured ones. This layer's mean shift is negative from the blank and positive from the stack with no layer, so the calculation doesn't show which way it moves a threshold.", "threshold_shift_of_all_cells_V": {"mean": -0.23, "standard_error": 0.07, "cells": 128, "mean_from_the_stack_with_no_layer": 0.035}, "r2SCAN": {"vacuum_step_hafnia_less_silica_eV": -1.541, "slab_gap_eV": 3.479, "highest_filled_state_shares": {"O": 0.94, "Si": 0.05, "Hf": 0.0, "Nb": 0.0, "Mg": 0.02}, "lowest_empty_state_shares": {"O": 0.3, "Si": 0.0, "Hf": 0.04, "Nb": 0.65, "Mg": 0.0}, "threshold_shift_V": -0.382, "largest_force_left_eV_per_angstrom": 0.067, "dopants": {"Mg": {"effective_coordination_number": 4.32, "oxygen_bond_angstrom": 2.001, "share_of_its_oxygens_on_Si": 0.22, "share_of_its_oxygens_on_Hf": 0.44}, "Nb": {"effective_coordination_number": 4.72, "oxygen_bond_angstrom": 1.915, "share_of_its_oxygens_on_Si": 0.19, "share_of_its_oxygens_on_Hf": 0.58}}, "Si_O_Si_bridges": 45, "oxygens_on_one_Si": 6, "O_O_bonds": 0}, "structure_from_the_learned_potentials": {"cell_angstrom": [10.5, 10.5, 29.0], "elements": "O O O O O Si O Si O O O O Si O Si O Si O Si O O O O Si O Si Si Si O Si O O O Si O Si Si O Si Si O O Si O O Si O Si O O O O O O O Si Si O O O O Si O O O O O O Si O O Si O O O O Hf O Hf Hf Hf Hf O O O O O O O Hf O O O O O O Hf O Hf Hf O O O O O O Hf O O O O Hf O Hf O O O Hf O Hf O O O O Hf O O O O O Hf Hf Hf O O Hf Hf O O Hf O Hf Hf Hf O O Nb O Nb Mg Mg O Nb O O Nb O Nb O O Nb O O O O O O O O", "tags": "1110100010101001100111111110100100011111110100100011001110100000010000101121112222212122212111212212111121221121212122222211221222121111121121121111111111111111111111111", "positions_angstrom": [[3.57, 2.081, 9.196], [2.689, 7.689, 9.654], [5.301, 5.774, 11.206], [7.817, 4.798, 7.817], [1.268, 6.115, 10.867], [1.522, 1.25, 6.066], [5.402, 3.393, 7.56], [4.64, 0.647, 6.197], [7.724, 0.046, 11.153], [2.52, 8.545, 5.246], [3.502, 4.464, 9.558], [1.077, 5.396, 6.547], [4.198, 0.655, 9.152], [9.558, 6.74, 7.778], [8.636, 4.002, 6.661], [7.473, 9.75, 8.946], [2.145, 7.434, 11.133], [3.071, 0.876, 5.952], [10.462, 2.067, 8.419], [1.323, 8.632, 11.788], [6.309, 2.6, 16.612], [7.478, 6.536, 9.709], [5.726, 0.039, 17.136], [10.44, 5.322, 11.272], [0.489, 7.495, 14.586], [9.682, 7.26, 13.605], [6.504, 9.824, 10.305], [1.106, 8.886, 5.963], [0.505, 4.004, 12.037], [4.436, 5.568, 5.565], [0.708, 10.421, 5.503], [0.95, 2.972, 9.416], [4.964, 9.688, 5.564], [10.241, 6.297, 6.359], [1.336, 2.779, 5.46], [10.425, 9.452, 11.785], [4.207, 5.847, 12.441], [9.84, 9.254, 10.251], [1.98, 3.566, 12.513], [8.73, 10.351, 9.836], [3.35, 7.178, 12.162], [9.547, 5.113, 9.93], [2.011, 4.146, 6.093], [9.382, 1.163, 9.163], [1.316, 8.785, 7.59], [4.153, 4.334, 8.045], [2.603, 2.652, 11.371], [5.995, 3.208, 6.036], [0.04, 7.7, 5.581], [4.352, 5.691, 7.186], [9.726, 6.145, 12.452], [0.105, 0.478, 12.075], [7.597, 3.036, 5.93], [9.241, 5.176, 5.691], [2.929, 10.179, 9.193], [2.53, 3.1, 9.815], [6.503, 6.872, 10.974], [9.753, 3.099, 7.402], [5.932, 8.367, 10.684], [5.626, 4.54, 5.171], [3.855, 8.33, 7.485], [4.02, 8.399, 5.855], [4.667, 7.1, 5.119], [5.421, 1.825, 5.432], [1.115, 1.322, 7.611], [5.24, 0.314, 10.317], [2.792, 3.655, 7.446], [5.012, 0.698, 7.781], [2.661, 8.774, 8.507], [3.067, 4.83, 5.051], [3.11, 4.689, 12.761], [8.626, 5.834, 8.746], [8.548, 6.732, 14.656], [3.917, 2.825, 18.175], [2.265, 2.158, 23.948], [0.488, 5.999, 18.244], [4.192, 9.494, 19.848], [5.873, 8.346, 20.05], [7.514, 8.556, 23.521], [2.263, 5.969, 22.426], [0.514, 8.557, 23.524], [0.514, 3.305, 23.523], [7.515, 7.082, 22.133], [9.312, 0.448, 20.278], [0.514, 9.807, 21.939], [4.239, 8.285, 18.161], [0.515, 1.834, 22.133], [5.765, 7.411, 23.947], [0.515, 4.557, 21.94], [5.793, 6.838, 18.404], [9.262, 9.85, 23.894], [0.634, 0.012, 15.139], [2.299, 5.855, 20.236], [0.579, 8.47, 18.04], [9.263, 2.158, 23.947], [9.26, 5.291, 20.351], [4.015, 8.555, 23.524], [7.513, 1.833, 22.133], [7.333, 9.731, 16.351], [5.763, 5.969, 22.425], [5.863, 4.572, 18.134], [2.395, 3.3, 20.056], [5.71, 5.766, 20.263], [2.414, 8.432, 16.436], [2.264, 7.409, 23.949], [3.541, 0.799, 15.506], [5.763, 0.72, 22.422], [9.264, 7.409, 23.948], [5.856, 0.41, 20.09], [7.26, 8.294, 17.965], [4.012, 4.555, 21.942], [0.522, 9.672, 19.793], [7.514, 9.806, 21.937], [2.328, 7.222, 18.386], [4.012, 9.805, 21.94], [8.077, 0.151, 18.086], [2.262, 9.85, 23.897], [2.263, 0.72, 22.424], [0.514, 7.084, 22.134], [9.264, 0.721, 22.422], [5.764, 2.16, 23.948], [5.763, 4.601, 23.899], [3.631, 0.435, 18.473], [7.807, 5.946, 18.451], [7.514, 3.305, 23.524], [4.014, 1.833, 22.134], [0.248, 2.901, 19.158], [4.014, 7.082, 22.137], [7.512, 4.556, 21.94], [2.261, 4.6, 23.9], [7.351, 4.451, 19.811], [9.264, 5.97, 22.424], [7.529, 9.548, 19.772], [9.247, 8.591, 16.429], [7.732, 2.661, 19.011], [5.7, 1.798, 18.476], [4.104, 4.403, 19.689], [9.263, 4.599, 23.896], [2.055, 0.612, 20.352], [9.374, 1.669, 18.418], [5.764, 9.851, 23.896], [0.615, 4.708, 19.846], [9.252, 7.313, 18.109], [4.014, 3.305, 23.524], [7.106, 6.988, 12.493], [1.744, 2.646, 13.871], [2.767, 2.387, 15.513], [9.254, 8.366, 19.815], [0.65, 8.883, 15.9], [0.093, 1.342, 13.698], [3.932, 9.785, 16.763], [9.246, 2.72, 13.898], [5.628, 4.369, 16.239], [2.325, 8.546, 19.921], [3.792, 5.822, 18.156], [6.67, 6.85, 14.381], [7.008, 4.308, 14.92], [8.102, 2.601, 15.25], [6.386, 8.572, 14.92], [3.967, 3.844, 15.483], [2.192, 1.855, 18.829], [5.98, 6.322, 16.279], [5.589, 3.112, 20.143], [0.664, 0.538, 18.282], [9.253, 2.679, 16.672], [5.025, 5.989, 13.824], [7.808, 0.751, 15.146], [9.459, 8.699, 12.897], [1.671, 2.487, 16.955]]}, "structure_after_r2SCAN": {"cell_angstrom": [10.5, 10.5, 29.0], "elements": "O O O O O Si O Si O O O O Si O Si O Si O Si O O O O Si O Si Si Si O Si O O O Si O Si Si O Si Si O O Si O O Si O Si O O O O O O O Si Si O O O O Si O O O O O O Si O O Si O O O O Hf O Hf Hf Hf Hf O O O O O O O Hf O O O O O O Hf O Hf Hf O O O O O O Hf O O O O Hf O Hf O O O Hf O Hf O O O O Hf O O O O O Hf Hf Hf O O Hf Hf O O Hf O Hf Hf Hf O O Nb O Nb Mg Mg O Nb O O Nb O Nb O O Nb O O O O O O O O", "tags": "1110100010101001100111111110100100011111110100100011001110100000010000101121112222212122212111212212111121221121212122222211221222121111121121121111111111111111111111111", "positions_angstrom": [[3.575, 2.097, 9.23], [2.785, 7.738, 9.689], [5.33, 5.816, 11.276], [7.817, 4.798, 7.817], [1.332, 6.155, 10.814], [1.522, 1.25, 6.066], [5.402, 3.393, 7.56], [4.64, 0.647, 6.197], [7.692, 0.11, 11.168], [2.52, 8.545, 5.246], [3.506, 4.488, 9.55], [1.077, 5.396, 6.547], [4.18, 0.664, 9.142], [9.558, 6.74, 7.778], [8.636, 4.002, 6.661], [7.462, 9.764, 8.977], [2.188, 7.476, 11.144], [3.071, 0.876, 5.952], [10.462, 2.067, 8.419], [1.34, 8.673, 11.763], [6.44, 2.793, 16.602], [7.476, 6.541, 9.711], [5.907, 0.228, 17.189], [10.488, 5.419, 11.269], [0.629, 7.64, 14.592], [9.809, 7.39, 13.639], [6.49, 9.845, 10.329], [1.106, 8.886, 5.963], [0.543, 4.116, 12.063], [4.436, 5.568, 5.565], [0.708, 10.421, 5.503], [0.949, 2.979, 9.416], [4.964, 9.688, 5.564], [10.241, 6.297, 6.359], [1.336, 2.779, 5.46], [10.472, 9.537, 11.8], [4.255, 5.932, 12.521], [9.818, 9.308, 10.301], [2.016, 3.666, 12.528], [8.706, 10.39, 9.865], [3.358, 7.23, 12.214], [9.563, 5.171, 9.955], [2.011, 4.146, 6.093], [9.372, 1.18, 9.167], [1.316, 8.785, 7.59], [4.153, 4.334, 8.045], [2.608, 2.742, 11.382], [5.995, 3.208, 6.036], [0.04, 7.7, 5.581], [4.352, 5.691, 7.186], [9.854, 6.313, 12.445], [0.179, 0.564, 12.069], [7.597, 3.036, 5.93], [9.241, 5.176, 5.691], [2.895, 10.21, 9.142], [2.53, 3.132, 9.814], [6.545, 6.89, 11.006], [9.753, 3.099, 7.402], [5.965, 8.385, 10.742], [5.626, 4.54, 5.171], [3.855, 8.33, 7.485], [4.02, 8.399, 5.855], [4.667, 7.1, 5.119], [5.421, 1.825, 5.432], [1.115, 1.322, 7.611], [5.197, 0.293, 10.32], [2.792, 3.655, 7.446], [5.012, 0.698, 7.781], [2.661, 8.774, 8.507], [3.067, 4.83, 5.051], [3.18, 4.744, 12.824], [8.626, 5.834, 8.746], [8.681, 6.826, 14.675], [4.102, 3.036, 18.263], [2.446, 2.416, 23.957], [0.67, 6.227, 18.253], [4.364, 9.738, 19.85], [6.047, 8.596, 20.074], [7.696, 8.813, 23.53], [2.444, 6.227, 22.434], [0.695, 8.814, 23.532], [0.696, 3.563, 23.532], [7.696, 7.34, 22.142], [9.486, 0.706, 20.28], [0.695, 10.065, 21.947], [4.41, 8.498, 18.186], [0.696, 2.092, 22.142], [5.946, 7.668, 23.956], [0.696, 4.815, 21.949], [5.966, 7.057, 18.423], [9.443, 10.107, 23.903], [0.753, 0.173, 15.162], [2.473, 6.1, 20.248], [0.737, 8.699, 18.052], [9.444, 2.416, 23.956], [9.442, 5.554, 20.348], [4.196, 8.813, 23.533], [7.694, 2.09, 22.142], [7.482, 9.908, 16.362], [5.944, 6.227, 22.434], [6.029, 4.735, 18.157], [2.547, 3.541, 20.093], [5.895, 6.003, 20.27], [2.57, 8.612, 16.454], [2.445, 7.666, 23.958], [3.723, 0.941, 15.441], [5.944, 0.978, 22.431], [9.445, 7.666, 23.957], [6.028, 0.659, 20.097], [7.442, 8.507, 18.006], [4.193, 4.813, 21.951], [0.685, 9.906, 19.806], [7.695, 10.064, 21.946], [2.505, 7.453, 18.397], [4.193, 10.063, 21.948], [8.291, 0.352, 18.07], [2.443, 10.108, 23.906], [2.444, 0.978, 22.432], [0.695, 7.341, 22.143], [9.445, 0.978, 22.431], [5.945, 2.417, 23.956], [5.944, 4.859, 23.908], [3.754, 0.635, 18.453], [7.96, 6.151, 18.453], [7.695, 3.562, 23.532], [4.195, 2.091, 22.143], [0.426, 3.166, 19.087], [4.195, 7.339, 22.146], [7.693, 4.814, 21.949], [2.442, 4.858, 23.909], [7.534, 4.673, 19.827], [9.445, 6.227, 22.433], [7.707, 9.79, 19.777], [9.405, 8.742, 16.438], [7.916, 2.891, 18.996], [5.911, 2.055, 18.508], [4.276, 4.624, 19.731], [9.444, 4.856, 23.905], [2.238, 0.856, 20.368], [9.559, 1.897, 18.376], [5.946, 10.108, 23.905], [0.794, 4.941, 19.853], [9.421, 7.514, 18.149], [4.195, 3.562, 23.533], [7.199, 7.016, 12.504], [1.769, 2.734, 13.868], [2.898, 2.5, 15.444], [9.424, 8.607, 19.839], [0.8, 9.038, 15.908], [0.121, 1.442, 13.697], [4.101, 9.992, 16.767], [9.268, 2.858, 13.816], [5.721, 4.558, 16.278], [2.494, 8.791, 19.923], [3.971, 6.029, 18.181], [6.798, 6.956, 14.4], [7.098, 4.53, 14.946], [8.196, 2.786, 15.225], [6.57, 8.693, 14.933], [4.078, 3.964, 15.502], [2.375, 2.086, 18.847], [6.114, 6.499, 16.321], [5.794, 3.358, 20.195], [0.833, 0.761, 18.308], [9.403, 2.865, 16.608], [5.083, 6.152, 13.891], [7.943, 0.924, 15.162], [9.523, 8.834, 12.959], [1.896, 2.607, 16.945]]}, "run_times": ["melt and quench of 2 cells with the learned potential PET-MAD, 64 runs (169 atoms): 3,470 to 7,090 s each on 4 vCPUs (AMD EPYC, Intel Xeon).", "r²SCAN relaxation, 128 runs (169 atoms): 114 to 1,054 s each on 16 vCPUs (AMD EPYC, Intel Xeon).", "HSE06 single point, 4 runs (169 atoms): 475 to 845 s each on 16 vCPUs (AMD EPYC, Intel Xeon)."]}